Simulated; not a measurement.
{"formula": "Ca(OH)Cl", "space_group": "P6_3mc", "property": "surface energy and band edges", "of": {"face": "(2 0 -2 1)", "terminations": ["O, with H (out of HCl) at 0.16 Å, Ca (out of CaH) at 0.99 Å, Cl at 1.51 Å, O at 1.65 Å, HCl at 1.80 Å, Ca (out of CaH) at 2.64 Å and Ca at 2.92 Å beneath it as cut", "H (out of CaH), with O at 0.16 Å, Ca at 1.37 Å, H (out of CaH) at 1.65 Å, O at 1.81 Å, Cl (out of HCl) at 2.50 Å and Cl at 2.78 Å beneath it as cut"]}, "method": {"name": "r²SCAN on a slab", "program": "dft"}, "notes": ["The cut isn't flat, but goes round some atoms.", "The cut breaks 6.5 Ca–Cl (2.87 to 3.10 Å) and 5.2 Ca–O (2.33 Å) bonds per nm², besides 9.1 H–Cl (2.68 Å) contacts, for the two new faces together.", "The slab's two sides differ, so its energy and stress are their means, and any pair of numbers is in the order of the terminations.", "The slab is bare and stoichiometric. A learned potential (PET-OMat) chose its cut.", "The remaining notes are on the crystal's structure and ground state.", "The gap in r²SCAN is typically 20 to 30% too narrow, by our tests."], "caution": "Some of these results are doubtful; see the notes after them.", "values": {"mean_surface_energy_J_per_m2": null, "ionisation_energy_eV": null, "electron_affinity_eV": null}, "structure": {"cell": {"a": 3.866, "c": 9.81}, "sites": [["Ca", "2b", "1/3", "2/3", 0], ["O", "2a", 0, 0, 0.0667], ["H", "2a", 0, 0, 0.1652], ["Cl", "2b", "1/3", "2/3", 0.3164]], "relaxed_in": "r²SCAN", "starting_structure": "a calculated one from the Materials Project", "slab": {"atoms": 88, "thickness_A": 18.2, "surface_cell": {"a": 3.87, "b": 20.0, "gamma": 84.5}}}, "ground_state": {"method": "r²SCAN", "program": "dft", "energy_above_hull_meV_per_atom": 0, "magnetic_order": "none"}, "notes_on_the_results": {"notes": ["As cut, the slab has an electric field inside, from a polar cut or from charge that passes between its sides, and it wasn't relaxed. Another termination of this face needn't have one. Such a field tilts a slab's levels, and makes its energy depend on its thickness. So its figures are unreliable, and none is given as a value."], "on_the_method": {"known_error": "None applies, since it gives no value."}}, "run_times": {"this_property": ["The learned potential PET-OMat, first guess at the structure, which DFT may not use (8 atoms): 7 s on 4 vCPUs (AMD EPYC).", "The learned potential PET-OMat, screening and relaxations of candidate slabs, 5 runs (at most 128 atoms): from 70 s (1 face) to 13 min (13 faces) on 16 vCPUs (AMD EPYC), summing to 24 min.", "r²SCAN relaxation in a fixed cell, 4 runs (cell with vacuum): from 20 s (48 atoms, 6 k-points, 5 steps) to 54 s (48 atoms, 10 k-points, 6 steps) on 16 vCPUs (Intel Xeon), summing to 2.5 min.", "r²SCAN single point, 10 runs: from 11 s (8 atoms, 117 k-points) to 2.2 min (8 atoms, 1,680 k-points) on 4 vCPUs (Intel Xeon), summing to 8.1 min.", "r²SCAN single point, 14 runs: from 25 s (48 atoms, 9 k-points, cell with vacuum) to 9.0 min (88 atoms, 42 k-points, cell with vacuum) on 16 vCPUs, summing to 40 min.", "r²SCAN single point with band energies, 2 runs (cell with vacuum): 85 s (48 atoms, 18 k-points, bands at 21 k-points) and 93 s (72 atoms, 9 k-points, bands at 14 k-points) on 16 vCPUs (Intel Xeon).", "r²SCAN single point with band energies, 2 runs (8 atoms, bands at 1 k-point): 7 s (50 k-points) and 7 s (81 k-points) on 4 vCPUs (Intel Xeon).", "HSE06 single point with band energies (8 atoms, 50 k-points, bands at 1 k-point): 11 s on 16 vCPUs (Intel Xeon).", "HSE06 single point, 2 runs (cell with vacuum): 66 s (48 atoms, 4 k-points) and 72 s (32 atoms, 8 k-points) on 16 vCPUs (Intel Xeon).", "Together these used 20 vCPU-hours.", "These runs were for 7 cuts of its faces together."]}}